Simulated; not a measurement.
{"formula": "YMg3Cu", "space_group": "I4mm", "property": "Bader charges", "method": {"name": "r²SCAN, with Bader's analysis of the density", "program": "our DFT code", "known_error": "In our tests on over 100 crystals, our DFT code's and VASP's mean charges of an element differed by 0.01 e in the median, and by about 0.3 e at most, in perchlorates, where our DFT code's match a calculation with all the electrons."}, "notes": ["Sites are numbered by element in the order of the structure's list, and are given only where an element's atoms differ by 0.05 e or more.", "A Bader charge is not an oxidation state: in a salt it's usually smaller, and in an alloy it also counts how the atoms share the space.", "Our own script averages the atoms' charges, and gives any maximum of the density on a bond between two like atoms of a non-metal or metalloid to those atoms.", "Electrons between the atoms, as in an electride, count as an atom's unless the density has a maximum there."], "caution": "The crystal's structure or ground state is in some doubt; see the notes after the results.", "structure": {"cell": {"a": 4.13, "c": 13.248}, "sites": [["Y", "2a", 0, 0, 0], ["Mg", "2a", 0, 0, 0.3752], ["Mg", "4b", 0, 0.5, 0.2065], ["Cu", "2a", 0, 0, 0.5709]], "relaxed_in": "r²SCAN", "starting_structure": "a calculated one from the Alexandria database"}, "values": {"mean_charges_e": {"Y": 1.51, "Mg": 0.55, "Cu": -3.16}, "charges_of_unlike_sites_e": {"Mg1": -0.41, "Mg2": 1.03}, "mean_basin_volumes_Å3": {"Y": 19.9, "Mg": 17.4, "Cu": 40.9}}, "ground_state": {"method": "r²SCAN", "program": "our DFT code", "energy_above_hull_meV_per_atom": 101, "magnetic_order": "none"}, "notes_on_the_results": {"notes": ["The remaining notes are on the crystal's structure and ground state.", "Another structure of this formula, one from Alexandria in space group Cmmm, lies 79 meV per atom below the crystal."]}, "run_times": {"this_property": ["Our DFT code, r²SCAN single point with Bader charges (5 atoms, 800 k-points): 18 s on 4 vCPUs (Intel Xeon)."]}}